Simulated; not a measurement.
{"formula": "Nb2Fe3Cu", "space_group": "P6_3/mmc", "property": "magnetic ground state among collinear orders", "method": {"name": "r²SCAN", "program": "dft", "known_error": "On metals of V to Ni other than oxides and halides in our tests, it told rightly whether a magnet has a net moment or is an antiferromagnet in 82 of 96, made strong magnets' net moments 14% too large on average, and gave moments to 13 of 22 that have no magnetic order. Its competing phases and elements may have used any of our builds. Put on one zero, their energies agreed within 0.13 meV per atom in nine of ten, but about one magnetic run in fifty ended in another state."}, "notes": ["The moments are spins alone, and a site's is that within a sphere whose radius is about 0.4 of its atom's shortest bond.", "r²SCAN puts the magnetic metals Cr, Fe and Co too low in energy beside many of their compounds, so one that has been made can seem unstable, most of all where that element is among its competing phases.", "Plain r²SCAN's moments in the antiferromagnetic metals that we tested were about right where the measured ones are large, but 1 to 2 μB too high where those are about 2 μB or less. Plain r²SCAN also gives moments, small or large, to many metals that have no magnetic order."], "caution": "Some of these results are doubtful; see the notes after them.", "values": {"magnetic_order": "antiferromagnetic", "kind_of_order_is_decided_in_this_method": true, "net_moment_μB_per_formula_unit": 0.0, "site_moments_μB": {"Nb": [0.3, -0.3], "Fe": [2.39, -2.39]}, "list_of_orders": [{"order": "the ground state's order (spins opposed in none of the Fe–Fe pairs at 2.34 Å, none at 2.43 Å and all at 4.28 Å)", "energy_meV_per_magnetic_atom": -85}, {"order": "spins opposed in none of the Fe–Fe pairs at 2.34 Å, none at 2.43 Å and half at 4.28 Å", "energy_meV_per_magnetic_atom": -43}, {"order": "spins opposed in none of the Fe–Fe pairs at 2.34 Å, 2/3 at 2.43 Å and 1/3 at 4.28 Å", "energy_meV_per_magnetic_atom": -1.2}, {"order": "parallel spins on Fe with Nb opposed", "energy_meV_per_magnetic_atom": 0}]}, "structure": {"cell": {"a": 4.817, "c": 8.047}, "sites": [["Nb", "4f", "1/3", "2/3", 0.06], ["Fe", "6h", 0.8305, 0.661, 0.25], ["Cu", "2a", 0, 0, 0]], "relaxed_in": "r²SCAN", "starting_structure": "a calculated one from the Alexandria database"}, "ground_state": {"method": "r²SCAN", "program": "dft", "energy_above_hull_meV_per_atom": 19}, "notes_on_the_results": {"notes": ["By their coarse meshes of k-points, the list's energies can be several meV off.", "Spins are parallel out to 4.17 Å, and opposed in all of the Fe–Fe pairs at 4.26 Å and in none at 4.82 Å. The spins form alternating (001) layers, 4.0 Å apart.", "This is the lowest state found from 20 collinear starts. The list's distances and energies, per Fe, are from rougher runs with fewer k-points, on the structure relaxed from parallel spins. With the two compared states relaxed and with the full k-points, this state lies 93 meV per Fe below the state whose large Fe spins are parallel. The list leaves out further states, from +4.3 up."]}}